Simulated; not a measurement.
{"title": "AsH₃(g) → AsH₂* + H*, at two bonded surface atoms (bare Ga and bare As) on GaAs(110), strained by +1.5% in its plane", "sort": "dissociative adsorption", "process": "epitaxy on GaAs from the vapour, or its doping, pretreatment or contamination", "equation": "AsH₃(g) → AsH₂* + H*", "surface": "GaAs(110), strained by +1.5% in its plane: unreconstructed, and the face of cleavage rather than the usual one of growth. It is clean. The site is two bonded surface atoms (Ga and As), which are bare. In the equation, * marks a group on the surface.", "molecules": ["arsine"], "series": [{"series": "dissociative adsorption, as the strain changes (reaction: AsH₃(g) → AsH₂* + H*; crystal: GaAs; face: (110); cover of the other sites: none; at two bonded surface atoms (bare Ga and bare As))", "what_changes": "the strain", "here": "strained by +1.5% in its plane"}, {"series": "dissociative adsorption, as the reaction changes (crystal: GaAs; face: (110); cover of the other sites: none; strain: strained by +1.5% in its plane; at two bonded surface atoms (bare Ga and bare As))", "what_changes": "the reaction", "here": "AsH₃(g) → AsH₂* + H*"}], "method": {"slab": "The slab has 5 atomic layers, and was built, before its strain, at the bulk's r²SCAN+rVV10 lattice constants. Its lowest layer is held, as is the underside's ending of H. The top's reconstruction and cover were chosen, and weren't tested against others. For this record DFT relaxed all but the 24 held atoms of the slab's 72 (Ga₃₀As₃₀H₁₂), in a periodic cell of 12.16 by 11.46 Å at 90° (1.39 nm²) that is 25 Å high.", "dft": "Plane-wave PAW DFT in our DFT code, with a cutoff of 510 eV (around which the plane waves fade out), a 2×2 mesh of k-points shifted from Γ by 0.5 and 0.5 of a step, Gaussian smearing of 0.02 eV and a dipole correction. Each gas is one molecule in a box, at the same cutoff. Structures were converged on r²SCAN+rVV10's own forces, to 0.03 eV/Å unless a doubt says otherwise, by our optimiser, in which a learned potential only chooses the next point. Each energy is then a single point with a search for lower electronic states, magnetic ones included. The values in HSE06-D3(BJ), rev-vdW-DF2, RPBE and ωB97M-V are such single points on r²SCAN+rVV10's structures, and not those methods' own minima or saddles. RPBE has no dispersion term, so can put a state that dispersion binds, as it does a large adsorbed molecule, far too high.", "search": "Paths were searched with the potential PET-MAD (PET-MAD-S 1.6, learned from r²SCAN without spin), with D3(BJ) added. From 2 choices of reacting atoms it relaxed 105 poses with the bonds half made, tried to climb from 16 of them to saddles, and drove the bonds from 10 other starts, and found 16 paths, repeats included. The choices were of these sorts: AsH₂ goes to the Ga atom and H to the As atom; AsH₂ goes to the As atom and H to the Ga atom. 4 of the lowest paths were then tried in DFT. The record gives one that runs downhill from the gas if there is one, and otherwise the lowest, preferring those without side reactions. Each saddle has a negative curvature in DFT, and was followed down on both sides. A lower path, or another reaction altogether, may exist. Any barrier between the gas and the path's start wasn't searched for in DFT.", "zero_point_terms": "They are harmonic, from the vibrations of 10 atoms at and around the reacting bonds, with all the others held. Each is for r²SCAN+rVV10's own states, and needn't suit a method whose value is between others.", "warnings": "The optimiser's points go through the program's interface for dynamics, which can warn of a trajectory's energy whenever the search jumps to an unrelated structure. A real change of electronic state at a given structure shows against its single point, and is then listed as a doubt."}, "known_errors": ["This sort of step missed our check against measurements. Against 3 measured activation energies of hydrides' and HCl's sticking on Si(001) and Ge(001), with zero-point terms added and the lowest of our mechanisms for each, r²SCAN+rVV10 was off by 0.33 eV on average (98% of their mean size), and too low in each. On the same structures the error was 0.26 eV (77%) in HSE06-D3(BJ), 0.21 eV (62%) in rev-vdW-DF2, 0.19 eV (57%) in RPBE. An apparent activation energy of sticking is only a rough measure of the saddle's energy from the gas.", "In 94 random steps of this kind, a second search with two to four times the tries found a path more than 0.1 eV lower, or one with no barrier, in 6, where barriers averaged 1.0 eV. Six slower ones hadn't ended, and neither search can find a mechanism that wasn't among its routes.", "On our structures, mostly of non-metals, VASP's single points repeated 133 of r²SCAN+rVV10's barriers to 0.008 eV on average (1% of their mean size), and 159 reaction energies to 0.012 eV (1%). A finer k-mesh moved such values by under 0.01 eV on average (under 1%), and by 0.17 eV at most.", "Energies are electronic ones, extrapolated to no smearing, with no zero-point, thermal or entropy terms and no spin–orbit coupling. They hold for this slab and coverage, and the slab's size wasn't varied for this case."], "reacting_bonds": {"site_and_mechanism": "AsH₂ goes to the Ga atom and H to the As atom", "bonds_to_form": ["As73–Ga5", "H74–As2"], "bonds_to_break": ["As73–H74"]}, "outcome": "One saddle was found on the path.", "values": [{"quantity": "barrier", "definition": "The energy of the saddle less that of the path's start.", "eV": {"r²SCAN+rVV10": 1.15, "HSE06-D3(BJ)": 1.2, "rev-vdW-DF2": 1.12, "RPBE": 1.13, "ωB97M-V": 1.47}, "agreement": "The slab's 4 methods with dispersion span 0.35 eV, or 30% of r²SCAN+rVV10's value.", "zero_point_term_to_add_eV": {"r²SCAN+rVV10": -0.1}}, {"quantity": "saddle's energy from the gas", "definition": "The energy of the saddle less that of the reactants apart. It's negative where the saddle lies below the gas's level.", "eV": {"r²SCAN+rVV10": 0.48, "HSE06-D3(BJ)": 0.36, "rev-vdW-DF2": 0.61, "RPBE": 1.08, "ωB97M-V": 0.8}, "agreement": "The slab's 4 methods with dispersion agree on the sign, and span 0.44 eV, or 92% of r²SCAN+rVV10's value. RPBE, without dispersion, has the same sign as r²SCAN+rVV10.", "zero_point_term_to_add_eV": {"r²SCAN+rVV10": -0.04}}, {"quantity": "reverse barrier", "definition": "The energy of the saddle less that of the path's end.", "eV": {"r²SCAN+rVV10": 1.25, "HSE06-D3(BJ)": 1.31, "rev-vdW-DF2": 1.22, "RPBE": 1.23, "ωB97M-V": 1.58}, "agreement": "The slab's 4 methods with dispersion span 0.36 eV, or 29% of r²SCAN+rVV10's value.", "zero_point_term_to_add_eV": {"r²SCAN+rVV10": -0.08}}, {"quantity": "adsorption energy", "definition": "The energy of the path's start less that of the reactants apart. It's negative where the gas binds, before it reacts. Only places near the reacting sites were searched.", "eV": {"r²SCAN+rVV10": -0.66, "HSE06-D3(BJ)": -0.84, "rev-vdW-DF2": -0.51, "RPBE": -0.05, "ωB97M-V": -0.67}, "agreement": "The slab's 4 methods with dispersion agree on the sign, and span 0.33 eV, or 50% of r²SCAN+rVV10's value. RPBE, without dispersion, has the same sign as r²SCAN+rVV10.", "zero_point_term_to_add_eV": {"r²SCAN+rVV10": 0.06}}, {"quantity": "reaction energy", "definition": "The energy of the path's end less that of the reactants apart. It's negative where the step releases energy. The product is the minimum in which this path ends, and may not be the lowest.", "eV": {"r²SCAN+rVV10": -0.77, "HSE06-D3(BJ)": -0.95, "rev-vdW-DF2": -0.61, "RPBE": -0.15, "ωB97M-V": -0.78}, "agreement": "The slab's 4 methods with dispersion agree on the sign, and span 0.34 eV, or 44% of r²SCAN+rVV10's value. RPBE, without dispersion, has the same sign as r²SCAN+rVV10.", "zero_point_term_to_add_eV": {"r²SCAN+rVV10": 0.03}}], "rate_constants": {"about": "log₁₀ of rates in s⁻¹ over one saddle at one site, by harmonic transition-state theory. Each takes its method's energies, and r²SCAN+rVV10's quantum vibrations of the atoms that the zero-point terms cover, with those under 50 cm⁻¹ raised to that. The spread is that of the methods with dispersion. It isn't the whole error, since tunnelling, other paths, anharmonic motion and the other atoms' entropy are left out. None is given where a barrier is too low for the theory, or from a molecule that the method binds by under 3kT. They haven't been checked against measurements, and aren't rates of growth or etching.", "tables": [{"of": "From the gas over the saddle. It's for a free site and an ideal gas at 1 Torr, and holds while adsorbed molecules mostly desorb again. None is given where they would mostly fill the site.", "rates": [{"celsius": 400, "log10_per_second": {"r²SCAN+rVV10": -1.2, "HSE06-D3(BJ)": -0.3, "rev-vdW-DF2": -2.2, "RPBE": -5.7, "ωB97M-V": -3.6}, "spread_in_decades": 3.3}, {"celsius": 550, "log10_per_second": {"r²SCAN+rVV10": -0.5, "HSE06-D3(BJ)": 0.3, "rev-vdW-DF2": -1.3, "RPBE": -4.1, "ωB97M-V": -2.4}, "spread_in_decades": 2.7}, {"celsius": 700, "log10_per_second": {"r²SCAN+rVV10": 0.1, "HSE06-D3(BJ)": 0.7, "rev-vdW-DF2": -0.6, "RPBE": -3.0, "ωB97M-V": -1.6}, "spread_in_decades": 2.3}]}, {"of": "From the path's start over the saddle. The molecule can desorb instead, so this doesn't rank gases by how readily they react.", "rates": [{"celsius": 400, "log10_per_second": {"r²SCAN+rVV10": 4.3, "HSE06-D3(BJ)": 3.9, "rev-vdW-DF2": 4.6, "RPBE": null, "ωB97M-V": 1.9}, "spread_in_decades": 2.7}, {"celsius": 550, "log10_per_second": {"r²SCAN+rVV10": 5.8, "HSE06-D3(BJ)": 5.5, "rev-vdW-DF2": 6.0, "RPBE": null, "ωB97M-V": 3.8}, "spread_in_decades": 2.2}, {"celsius": 700, "log10_per_second": {"r²SCAN+rVV10": 6.8, "HSE06-D3(BJ)": 6.5, "rev-vdW-DF2": 7.0, "RPBE": null, "ωB97M-V": 5.1}, "spread_in_decades": 1.9}]}, {"of": "Backwards from the path's end over the saddle.", "rates": [{"celsius": 400, "log10_per_second": {"r²SCAN+rVV10": 3.7, "HSE06-D3(BJ)": 3.3, "rev-vdW-DF2": 3.9, "RPBE": 3.8, "ωB97M-V": 1.2}, "spread_in_decades": 2.7}, {"celsius": 550, "log10_per_second": {"r²SCAN+rVV10": 5.3, "HSE06-D3(BJ)": 5.0, "rev-vdW-DF2": 5.5, "RPBE": 5.4, "ωB97M-V": 3.3}, "spread_in_decades": 2.2}, {"celsius": 700, "log10_per_second": {"r²SCAN+rVV10": 6.5, "HSE06-D3(BJ)": 6.2, "rev-vdW-DF2": 6.6, "RPBE": 6.6, "ωB97M-V": 4.8}, "spread_in_decades": 1.8}]}]}, "states": {"about": "All of these are r²SCAN+rVV10's, unless a key names another method. An atom's number is its place in the cell, and a bonded neighbour is any atom within about 1.3 times the sum of the covalent radii, which at a saddle can be a mere contact. Energies count from the surface before the step, with any arriving gas far away. An imaginary wavenumber is from DFT's curvature along a direction that the optimiser's model gave, so its size is a lower limit. Stiff vibrations are the harmonic ones above 1300 cm⁻¹, of the atoms around the reacting bonds alone. A slab's gap and edges are those of the whole thin slab at its k-points, surface states and underside included, so they aren't the material's own. Those points omit Γ, so they can overstate even the slab's gap, and serve only to compare states. Where a molecule has no bound empty level, its LUMO is a state of its box. The dipole is the whole cell's, and is positive where its positive end is on top.", "in_order": [{"state": "the surface before the step", "is": "a minimum", "bonded_neighbours_Å": {"As2": "Ga5 2.43, Ga4 2.44, Ga14 2.47", "Ga5": "As17 2.42, As2 2.43, As3 2.44"}, "bader_charges_e": {"As2": -0.63, "Ga5": 0.67}, "gap_eV": {"r²SCAN+rVV10": 1.75, "HSE06-D3(BJ)": 2.13}, "band_edges_from_the_vacuum_eV": {"r²SCAN+rVV10": {"highest_filled": -5.52, "lowest_empty": -3.77}, "HSE06-D3(BJ)": {"highest_filled": -5.69, "lowest_empty": -3.56}}, "dipole_e_Å": -0.13}, {"state": "the arriving gas", "is": "a molecule of AsH₃", "lengths_Å": {"As73–H74": 1.52}, "stiff_vibrations_per_cm": [2189, 2204, 2204], "bonded_neighbours_Å": {"As73": "H76 1.52, H75 1.52, H74 1.52", "H74": "As73 1.52"}, "bader_charges_e": {"As73": 0.75, "H74": -0.25}, "homo_lumo_gap_eV": {"r²SCAN+rVV10": 6.79, "HSE06-D3(BJ)": 6.85}}, {"state": "the path's start", "is": "a minimum", "energy_eV": -0.66, "lengths_Å": {"As73–Ga5": 2.62, "H74–As2": 3.9, "As73–H74": 1.5}, "stiff_vibrations_per_cm": [2220, 2248, 2269], "bonded_neighbours_Å": {"As2": "Ga4 2.43, Ga14 2.46, Ga5 2.47", "Ga5": "As17 2.44, As3 2.47, As2 2.47, As73 2.62", "As73": "H76 1.50, H75 1.50, H74 1.50, Ga5 2.62", "H74": "As73 1.50"}, "bader_charges_e": {"As2": -0.66, "Ga5": 0.7, "As73": 0.73, "H74": -0.21, "sum over the atoms from the gas": 0.13}, "gap_eV": {"r²SCAN+rVV10": 1.78, "HSE06-D3(BJ)": 2.17}, "dipole_e_Å": 0.25}, {"state": "the saddle", "is": "a saddle", "energy_eV": 0.48, "lengths_Å": {"As73–Ga5": 2.48, "H74–As2": 1.79, "As73–H74": 1.85}, "angles_deg": {"H74–As73–Ga5": 78, "As73–H74–As2": 120}, "imaginary_wavenumber_per_cm": 835, "stiff_vibrations_per_cm": [2140, 2219], "bonded_neighbours_Å": {"As2": "H74 1.79, Ga4 2.43, Ga14 2.46, Ga5 2.52", "Ga5": "As17 2.42, As3 2.46, As73 2.48, As2 2.52", "As73": "H75 1.51, H76 1.52, H74 1.85, Ga5 2.48", "H74": "As2 1.79, As73 1.85"}, "bader_charges_e": {"As2": -0.62, "Ga5": 0.72, "As73": 0.31, "H74": 0.01, "sum over the atoms from the gas": -0.1}, "gap_eV": {"r²SCAN+rVV10": 1.81, "HSE06-D3(BJ)": 2.19}, "dipole_e_Å": 0.02}, {"state": "the path's end", "is": "a minimum", "energy_eV": -0.77, "lengths_Å": {"As73–Ga5": 2.43, "H74–As2": 1.51, "As73–H74": 4.1}, "stiff_vibrations_per_cm": [2147, 2170, 2186], "bonded_neighbours_Å": {"As2": "H74 1.51, Ga4 2.45, Ga14 2.47, Ga5 2.58", "Ga5": "As73 2.43, As3 2.46, As17 2.48, As2 2.58", "As73": "H76 1.52, H75 1.52, Ga5 2.43", "H74": "As2 1.51"}, "bader_charges_e": {"As2": -0.3, "Ga5": 0.71, "As73": 0.26, "H74": -0.21, "sum over the atoms from the gas": -0.43}, "gap_eV": {"r²SCAN+rVV10": 1.79, "HSE06-D3(BJ)": 2.18}, "dipole_e_Å": -0.2}]}, "structures": {"about": "Positions in Å of the reacting groups and the atoms that hold them, with the vacuum along +z. The slab is periodic in its plane, so two bonded atoms may be printed a cell apart. The minima and saddles are r²SCAN+rVV10's.", "the path's start": "As2 4.06 1.21 15.40; As3 8.12 1.18 15.39; Ga4 2.03 2.37 14.74; Ga5 6.10 2.51 14.92; Ga14 4.05 -0.04 13.28; As17 6.08 4.23 13.20; As73 6.22 3.90 17.14; H74 5.75 3.13 18.34; H75 5.46 5.18 17.39; H76 7.56 4.32 17.68", "the saddle": "As2 4.06 1.32 15.17; As3 8.11 1.20 15.39; Ga4 1.95 2.43 14.71; Ga5 6.18 2.68 15.02; Ga14 4.05 -0.17 13.21; As17 6.10 4.27 13.20; As73 5.41 3.19 17.31; H74 4.41 1.70 16.88; H75 4.43 4.33 17.22; H76 6.30 3.73 18.43", "the path's end": "As2 4.09 1.47 15.04; As3 8.13 1.15 15.41; Ga4 1.86 2.45 14.72; Ga5 6.29 2.78 15.30; Ga14 4.06 -0.12 13.15; As17 6.10 4.19 13.27; As73 6.08 3.77 17.51; H74 3.88 0.55 16.22; H75 5.34 4.99 16.99; H76 7.42 4.45 17.37"}, "run_times": ["relaxations with the learned potential PET-MAD and D3(BJ) (72 atoms): 17 s on 8 vCPUs (AMD EPYC).", "search for the step's paths with the learned potential PET-MAD and D3(BJ) (76 atoms): 1,532 s on 16 vCPUs (AMD EPYC).", "r²SCAN+rVV10 relaxation in our DFT code, with the learned potential PET-MAD choosing the steps, 4 runs (72 to 76 atoms): 79 to 104 s each on 16 vCPUs (AMD EPYC, Intel Xeon).", "r²SCAN+rVV10 single point in our DFT code, with a search for lower electronic states, 7 runs (72 to 76 atoms): 163 to 244 s each on 16 vCPUs (AMD EPYC, AMD EPYC 9755, Intel Xeon, Intel Xeon 6975P-C).", "r²SCAN+rVV10 relaxation of a molecule in our DFT code, with the learned potential PET-MAD choosing the steps (4 atoms): 14 s on 8 vCPUs (AMD EPYC).", "r²SCAN+rVV10 single point of a molecule in our DFT code, with a search for lower electronic states (4 atoms): 15 s on 8 vCPUs (AMD EPYC).", "r²SCAN+rVV10 search for saddles and their ends in our DFT code, with the learned potential PET-MAD choosing the steps (76 atoms): 3,126 s on 16 vCPUs (Intel Xeon).", "rev-vdW-DF2 single point of a molecule in our DFT code, with a search for lower electronic states (4 atoms): 11 s on 8 vCPUs (AMD EPYC).", "RPBE single point of a molecule in our DFT code, with a search for lower electronic states (4 atoms): 7 s on 8 vCPUs (AMD EPYC).", "HSE06-D3(BJ) single point of a molecule in our DFT code, with a search for lower electronic states (4 atoms): 12 s on 8 vCPUs (AMD EPYC).", "ωB97M-V single point of a molecule in our DFT code, with a search for lower electronic states (4 atoms): 36 s on 8 vCPUs (AMD EPYC).", "rev-vdW-DF2 single point in our DFT code, with a search for lower electronic states (72 atoms): 82 s on 16 vCPUs (Intel Xeon).", "RPBE single point in our DFT code, with a search for lower electronic states (72 atoms): 116 s on 16 vCPUs (Intel Xeon 6975P-C).", "HSE06-D3(BJ) single point in our DFT code, with a search for lower electronic states (72 atoms): 1,131 s on 16 vCPUs (Intel Xeon).", "ωB97M-V single point in our DFT code, with a search for lower electronic states (72 atoms): 4,437 s on 16 vCPUs (AMD EPYC 9755).", "rev-vdW-DF2 single points on 3 structures in our DFT code, with a search for lower electronic states (76 atoms): 315 s on 16 vCPUs (Intel Xeon 6975P-C).", "RPBE single points on 3 structures in our DFT code, with a search for lower electronic states (76 atoms): 360 s on 16 vCPUs (AMD EPYC 9755).", "HSE06-D3(BJ) single points on 3 structures in our DFT code, with a search for lower electronic states (76 atoms): 63 s on one H100.", "ωB97M-V single points on 3 structures in our DFT code, with a search for lower electronic states (76 atoms): 168 s on one H100.", "r²SCAN+rVV10 force constants by finite differences in our DFT code, 4 runs (72 to 76 atoms): 542 to 3,116 s each on 16 vCPUs (AMD EPYC, AMD EPYC 9755, Intel Xeon).", "r²SCAN+rVV10 force constants by finite differences in our DFT code (4 atoms): 38 s on 8 vCPUs (AMD EPYC)."]}